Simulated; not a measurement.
{"formula": "Y4Mg3Ir2", "space_group": "P2/m", "property": "Mössbauer parameters", "of": {"nucleus": "193Ir"}, "method": {"name": "r²SCAN", "program": "dft", "known_error": "These runs use's own PAW data, which differ from the ground state's."}, "notes": ["Spin–orbit coupling is left out, which can move the gradients at and beside Ir. In our tests it moved some heavy elements' by next to nothing, and Bi's in Bi₂Se₃ by over half."], "structure": {"cell": {"a": 7.544, "b": 3.788, "c": 8.228, "beta": 106.68}, "sites": [["Y", "2m", 0.0778, 0, 0.7203], ["Y", "2m", 0.398, 0, 0.1694], ["Mg", "1b", 0, 0.5, 0], ["Mg", "2n", 0.3008, 0.5, 0.5159], ["Ir", "2n", 0.326, 0.5, 0.8774]], "relaxed_in": "r²SCAN", "starting_structure": "a calculated one, made by putting other elements into a structure from the Materials Project or the Crystallography Open Database and relaxing it with the learned potential PET-OMat"}, "values": {"sites": {"Ir": {"isomer_shift_mm_per_s": 2.25, "quadrupole_splitting_mm_per_s": 3.85, "Vzz_1e21_V_per_m2": 23.6, "asymmetry": 0.59, "Vzz_axis": "along b"}}}, "ground_state": {"method": "r²SCAN", "program": "dft", "energy_above_hull_meV_per_atom": 42, "magnetic_order": "none"}, "notes_on_the_results": {"notes": ["The parameters are for atoms at rest. Velocities are for the γ ray of 73 keV. The splitting has the sign of eQVzz, for the ground level's tabulated quadrupole moment Q of +751 mb (Stone, IAEA, INDC(NDS)-0833, 2021).", "By Löwdin's projections in the DFT code, Ir's d orbitals hold 8.27 electrons, and dxy + dx²−y² − (dxz + dyz)/2 − dz² is 0.00, with z along the axis of Vzz. These counts move charge from anions to cations, so they compare only between sites with like neighbours, and to about 0.03 electron. A positive imbalance makes Vzz more positive, but uneven p orbitals, which aren't counted, often outweigh it.", "The isomer shift is against Ir metal, from the density at the nucleus by a straight line that is fitted to the measured shifts of 7 sites. So few sites make the known error itself unsure, and five of them are complex ions, which we calculated in salts of our own choice."]}, "run_times": {"this_property": ["r²SCAN single point with electric field gradients (9 atoms, 1,800 k-points): 55 s on 16 vCPUs (Intel Xeon).", "r²SCAN single point with electric field gradients on a coarser k-mesh as a check (9 atoms, 840 k-points): 83 s on 4 vCPUs (Intel Xeon).", "r²SCAN single point (9 atoms, 384 k-points): 12 s on 16 vCPUs (AMD EPYC).", "Together these used 23 vCPU-minutes."]}}